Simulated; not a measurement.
{"reaction": "[Au(H₂O)₂]⁺ + Cl⁻ ⇌ [AuCl(H₂O)] + H₂O", "what": "Binding of Cl⁻, to give Au(I) with 1 × chloride, at a net charge of 0", "ligand": {"name": "chloride", "as_a_neutral_molecule": "HCl", "SMILES_without_its_movable_protons,_and_with_its_donors_numbered": "[Cl-:1]"}, "about": "An equilibrium in water at 25 °C and infinite dilution, of the sort that decides what wet etches, cleans and polishes dissolve and keep in solution. A complex here has one central atom, and is given in its lowest form found, with whatever number of bound waters that has. Ions and ligands are crossed to fill series, so many of these species would really precipitate, polymerise or react further, or form too slowly to be seen, and none of that is considered.", "series": ["Binding of Cl⁻, to give M(I) with 1 × chloride, at a net charge of 0", "Binding of L, with a charge of −1, to give Au(I) with 1 × L, at a net charge of 0", "Binding of Cl⁻, to give Au(I) with n × chloride, at a net charge of +1 − n"], "method": {"solvent": "There are two models of the water, both inside a continuum. The fuller one gives each solute 12 explicit outer waters, beyond any that are bound to its centre. The other has no outer waters. The continuum has no hydrogen bonds, and hydrates small or highly charged ions too weakly, so without outer waters a reaction that neutralises charge is often too favourable by many powers of ten.", "structures": "The learned potential OrbMol-v2, with a cheap continuum and corrections from DFT, searched the number of bound waters, the donors, the protons' places, the shape and the conformation. The lowest forms were then relaxed in B3LYP-D4 by PySCF, in C-PCM water with SMD's radii, with def2-SVP on H to F, def2-TZVP on heavier atoms (less the main groups' f functions), and diffuse functions on N, chalcogens and halogens. They were ranked by their free energy in ωB97M-V, the main method, less 8 kJ/mol for each bound water, which is our estimate of its gain from outer waters. The lowest was given outer waters, as were any close second and any likely form with one or two more bound waters, which may last only among outer ones. The lowest of those was then taken, by that method and the potential's vibrations, or by DFT's own where those were in doubt. It's used in every method. The model with no outer waters uses the form from which that cluster was begun, which needn't be its own lowest. Except under its clusters, a species is described below as it is with no outer waters.", "outer_waters": "The learned potential searched about 250 arrangements of the outer waters on that form, and B3LYP-D4 relaxed the whole of the likeliest cluster in which the solute keeps its protons and ligands. Its vibrations are from one-sided differences of DFT's forces, less the potential's estimate of their anharmonic error. A solute X has the chemical potential of X(H₂O)₁₂, less that of (H₂O)₁₂ at a twelfth of the liquid's concentration. One minimum so stands for the liquid's many arrangements. Bound waters may come off as it relaxes, which leaves more than 12 outer ones, and those further ones are subtracted at water's own chemical potential. The solute's conformation isn't searched again among the waters, so it may keep an inner hydrogen bond that they would really open. A free ligand, or an ion with only water's ligands, usually has the mean of two or three independent searches. Any CCSD(T) value with outer waters is ωB97M-V's, plus what CCSD(T) changes in the reaction without them, in which each proton is for this counted as H₃O⁺ less H₂O. There is none if a species has another form among the waters.", "free_energies": "All methods share the terms for nuclear motion: a rigid rotor with B3LYP-D4's unscaled harmonic vibrations, from differences of its forces, with Grimme's free-rotor entropy for modes under about 100 cm⁻¹. Small imaginary wavenumbers, which waters' nearly free turns often give, count as real. The terms include the spin's multiplicity and the symmetry number, which for a complex and its clusters is that of its donors on the nearest ideal polyhedron, halved if it's chiral and its ligand isn't. A linear complex has the whole molecule's, if that is larger. Other forms, conformers and orbital degeneracy aren't counted. Solutes are at 1 mol/L, and water is the pure liquid.", "energies": "Final energies are single points by PySCF, in the def2-TZVPD basis with density fitting, in SMD's continuum of water at 25 °C, with SMD18's radii for Br and I and at least 2 Å for each metal. Elements past Kr have def2's scalar-relativistic core potentials, and there is no other relativity, no spin–orbit coupling and no counterpoise correction. The second continuum is C-PCM, with 1.2 times the van der Waals radii (1.32 Å for H, and at least 2.4 Å for metals) and no surface tensions. The values in a vacuum are on the same structures. There most ions with two or more negative charges don't bind their last electrons, which only the basis holds in. CCSD(T) is a composite estimate of its basis limit in a vacuum, with ωB97M-V's solvation energy added: Hartree–Fock in quadruple zeta, MP2's correlation extrapolated from triple and quadruple zeta (both by PySCF), and Psi4's DLPNO-CCSD(T) less its local MP2 in triple zeta, with its normal cut-offs, but for a tight one on pairs and looser ones on triples. The bases are jun-cc-pV(n+d)Z for H, B to F and Al to Cl, cc-pwCVnZ for the d block, and aug-cc-pwCVnZ less its highest diffuse shell for the heavier p block, with core potentials from Cu on. The d block's outer cores and the heavier p block's d shells are correlated, and other cores are frozen. On 14 small reactions of ours, the local approximation was 0.014 eV (0.6% of their mean size) from canonical CCSD(T) on average, and at most 0.04 eV (3%), and bound every complex a little too weakly.", "water": "With outer waters, a water molecule's chemical potential is the step from (H₂O)₁₂ to (H₂O)₁₃, by the means of about 16 searches of each. Without them, it's that of one molecule in the continuum, at 55.34 mol/L.", "properties": "Charges, spins and Wiberg's bond orders are of ωB97M-V's orbitals in SMD, in intrinsic atomic orbitals that are built on the free atoms' Hartree–Fock orbitals. The frontier levels are that calculation's too, where the lowest empty one is often a diffuse state, and the dipole is about the centre of mass.", "tests": "Of 464 species that were searched again with twice the starts, 13 came out over 14 kJ/mol lower with outer waters, which is 2.5 powers of ten in a constant, and 13 as much higher. The largest fall was 25 kJ/mol. Of 925 searches of outer waters on ions that had several, 1 ended over 25 kJ/mol above their middle one, or the lower of two. Such a stray is left out, but wouldn't be noticed in a complex with a ligand, which nearly always has only one. In 189 reactions with no outer waters, ωB97M-V/def2-QZVPPD was 2.9 kJ/mol from the main method on average (4.2% of their free energies' mean size). In 189 reactions with no outer waters, ωB97M-V by Psi4 was 0.9 kJ/mol from the main method on average (1.3% of their free energies' mean size).", "runs": "The runs below include those on rival forms, whose warnings needn't apply to the forms that are used."}, "results": [{"model": "with 12 outer waters", "equation": "[Au(H₂O)₂]⁺ + Cl⁻ ⇌ [AuCl(H₂O)] + H₂O", "known_error": "Against 553 binding constants that were measured, or follow from measured constants, ωB97M-V's values with 12 outer waters were 2.5 powers of ten off on average (50% of their mean size), with a mean error of +1.8. The other methods' average misses were: PBE0-D3(BJ) 3.3, r²SCAN-D4 2.9, CCSD(T) 2.5 (on 131). Between like-charged cases that differ only in the ion or the ligand, the 2741 changes were off by 67% of their measured mean size, and 92% of the 1754 of a power of ten or more had the right sign. Within one oxidation state, the 2708 changes were off by 67% of their measured mean size, and 92% of the 1736 of a power of ten or more had the right sign. The check of ωB97M-V, whose marks were 2 powers of ten, 50% and 85%, was missed. For the 270 with a ligand that we class, like this one, as binding by one donor, the mean error was +0.3, with a standard deviation of 1.9. For the 47 with this case's charges, the mean error was +0.0, with a standard deviation of 2.1. For the 39 with this ligand, the mean error was −1.0, with a standard deviation of 2.0. Too few have this ion to give an error for those.", "scatter": "Independent searches of one solute's outer waters scatter by about 6 kJ/mol, which here is a standard deviation of about 1.3 in the value.", "log₁₀ K of binding": {"ωB97M-V": 7.4, "PBE0-D3(BJ)": 7.2, "r²SCAN-D4": 6.5, "CCSD(T)": 10.0}, "agreement": "The 4 methods agree in sign, and span 3.5, or 47% of ωB97M-V's value. They share the structures and the model of the water, whose errors aren't in that spread."}, {"model": "with no outer waters", "equation": "[Au(H₂O)₂]⁺ + Cl⁻ ⇌ [AuCl(H₂O)] + H₂O", "known_error": "Against 553 binding constants that were measured, or follow from measured constants, ωB97M-V's values with no outer waters were 9.3 powers of ten off on average (185% of their mean size), with a mean error of +9.3. The other methods' average misses were: PBE0-D3(BJ) 10.0, r²SCAN-D4 10.1, LC-ωPBE-D3(BJ) 10.4, CCSD(T) 9.1 (on 188). Between like-charged cases that differ only in the ion or the ligand, the 2741 changes were off by 121% of their measured mean size, and 93% of the 1754 of a power of ten or more had the right sign. Within one oxidation state, the 2708 changes were off by 120% of their measured mean size, and 93% of the 1736 of a power of ten or more had the right sign. The check of ωB97M-V, whose marks were 2 powers of ten, 50% and 85%, was missed. For the 270 with a ligand that we class, like this one, as binding by one donor, the mean error was +6.9, with a standard deviation of 5.1. For the 47 with this case's charges, the mean error was +7.4, with a standard deviation of 4.2. For the 39 with this ligand, the mean error was +8.3, with a standard deviation of 4.2. Too few have this ion to give an error for those.", "log₁₀ K of binding": {"ωB97M-V": 18.1, "PBE0-D3(BJ)": 19.7, "r²SCAN-D4": 19.7, "LC-ωPBE-D3(BJ)": 18.6, "CCSD(T)": 20.7}, "agreement": "The 5 methods agree in sign, and span 2.6, or 14% of ωB97M-V's value. They share the structures and the model of the water, whose errors aren't in that spread.", "in_another_continuum": {"ωB97M-V in C-PCM": 17.2}}], "free_energy's_parts_kJ_per_mol": {"ωB97M-V energy in a vacuum": -560.9, "ωB97M-V SMD solvation": 464.3, "B3LYP-D4 nuclear motion, with spin and symmetry": -7.0, "total with no outer waters": -103.5, "ωB97M-V change to the model with outer waters": 61.2, "total with 12 outer waters": -42.4}, "species": [{"species": "[Au(H₂O)₂]⁺", "spin": "singlet", "coordination_number": 2, "shape": "linear", "bonds_to_the_centre": [{"donor": "H₂O", "B3LYP-D4_lengths_Å": [2.071, 2.071], "ωB97M-V_bond_orders": [0.32, 0.32]}], "ωB97M-V_charges_e": {"Au": 0.61, "H₂O, on average": 0.2}, "most_positive_proton": {"on": "O", "ωB97M-V_charge_e": 0.456, "B3LYP-D4_bond_length_Å": 0.975}, "ωB97M-V_levels_eV": {"highest filled": -10.307, "lowest empty": 0.31}, "ωB97M-V_dipole_D": 3.7, "ωB97M-V_SMD_solvation_energy_kJ_per_mol": -307.2, "CCSD_T1_diagnostic": 0.0131, "B3LYP-D4_zero_point_energy_kJ_per_mol": 132.3, "B3LYP-D4_symmetric_stretch_of_the_bonds_to_the_centre_cm⁻¹": 413, "symmetry_number": 2, "searched": {"relaxations by the learned potential": 264, "constitutions ranked by DFT": 5, "forms that DFT began to relax": 6}, "its_clusters_with_outer_waters": [{"hydrogen_bonds_given_to_the_outer_waters": 4, "hydrogen_bonds_taken_from_them": 1, "ωB97M-V_charge_on_them_e": 0.39, "B3LYP-D4_bonds_to_the_centre_Å": {"H₂O": [2.047, 2.049]}, "ωB97M-V_chemical_potential_less_that_with_no_outer_waters_kJ_per_mol": -19.6}, {"hydrogen_bonds_given_to_the_outer_waters": 4, "hydrogen_bonds_taken_from_them": 0, "ωB97M-V_charge_on_them_e": 0.42, "B3LYP-D4_bonds_to_the_centre_Å": {"H₂O": [2.046, 2.055]}, "ωB97M-V_chemical_potential_less_that_with_no_outer_waters_kJ_per_mol": -24.2}, {"hydrogen_bonds_given_to_the_outer_waters": 4, "hydrogen_bonds_taken_from_them": 0, "ωB97M-V_charge_on_them_e": 0.4, "B3LYP-D4_bonds_to_the_centre_Å": {"H₂O": [2.044, 2.048]}, "ωB97M-V_chemical_potential_less_that_with_no_outer_waters_kJ_per_mol": -22.8}]}, {"species": "Cl⁻", "spin": "singlet", "ωB97M-V_most_negative_donor's_charge_e": -1.0, "ωB97M-V_levels_eV": {"highest filled": -8.9, "lowest empty": 2.17}, "ωB97M-V_dipole_D": 0.0, "ωB97M-V_SMD_solvation_energy_kJ_per_mol": -269.7, "CCSD_T1_diagnostic": 0.0066, "B3LYP-D4_zero_point_energy_kJ_per_mol": 0.0, "symmetry_number": 1, "its_clusters_with_outer_waters": [{"hydrogen_bonds_given_to_the_outer_waters": 0, "hydrogen_bonds_taken_from_them": 4, "ωB97M-V_charge_on_them_e": -0.25, "ωB97M-V_chemical_potential_less_that_with_no_outer_waters_kJ_per_mol": -32.2}, {"hydrogen_bonds_given_to_the_outer_waters": 0, "hydrogen_bonds_taken_from_them": 4, "ωB97M-V_charge_on_them_e": -0.27, "ωB97M-V_chemical_potential_less_that_with_no_outer_waters_kJ_per_mol": -30.5}, {"hydrogen_bonds_given_to_the_outer_waters": 0, "hydrogen_bonds_taken_from_them": 4, "ωB97M-V_charge_on_them_e": -0.26, "ωB97M-V_chemical_potential_less_that_with_no_outer_waters_kJ_per_mol": -31.9}]}, {"species": "[AuCl(H₂O)]", "spin": "singlet", "coordination_number": 2, "shape": "linear", "opposite_each_other": ["Cl and H₂O"], "bonds_to_the_centre": [{"donor": "Cl", "B3LYP-D4_lengths_Å": [2.28], "ωB97M-V_bond_orders": [0.53]}, {"donor": "H₂O", "B3LYP-D4_lengths_Å": [2.119], "ωB97M-V_bond_orders": [0.25]}], "ωB97M-V_charges_e": {"Au": 0.47, "Cl": -0.64, "H₂O": 0.17}, "most_positive_proton": {"on": "O", "ωB97M-V_charge_e": 0.45, "B3LYP-D4_bond_length_Å": 0.974}, "ωB97M-V_levels_eV": {"highest filled": -9.771, "lowest empty": 0.602}, "ωB97M-V_dipole_D": 10.57, "ωB97M-V_SMD_solvation_energy_kJ_per_mol": -81.8, "CCSD_T1_diagnostic": 0.0144, "B3LYP-D4_zero_point_energy_kJ_per_mol": 67.8, "symmetry_number": 1, "searched": {"relaxations by the learned potential": 264, "constitutions ranked by DFT": 5, "forms that DFT began to relax": 6}, "B3LYP-D4_harmonic_wavenumbers_cm⁻¹": "120 122 335 401 564 711 1582 3717 3785", "B3LYP-D4_atoms_Å": "Au 0.000 0.000 0.000; Cl -1.076 1.591 -1.228; O 0.967 -1.510 1.130; H 1.896 -1.634 0.866; H 0.990 -1.303 2.081", "its_clusters_with_outer_waters": [{"hydrogen_bonds_given_to_the_outer_waters": 2, "hydrogen_bonds_taken_from_them": 2, "ωB97M-V_charge_on_them_e": 0.12, "B3LYP-D4_bonds_to_the_centre_Å": {"Cl": [2.293], "H₂O": [2.075]}, "ωB97M-V_chemical_potential_less_that_with_no_outer_waters_kJ_per_mol": -1.6}], "the_first_cluster's_B3LYP-D4_atoms_Å": "Au 0.000 0.000 0.000; Cl -0.415 2.167 -0.626; O 0.323 -1.960 0.598; H 0.821 -2.552 -0.047; H 0.766 -2.047 1.507; O 1.411 -3.725 -1.007; H 2.335 -3.934 -0.797; H 0.881 -4.471 -0.633; O 0.830 -0.738 6.192; H 0.099 -1.046 5.604; H 0.562 0.144 6.492; O -3.503 -1.008 0.732; H -3.058 -1.889 0.765; H -3.062 -0.544 0.002; O 2.987 -0.855 4.489; H 3.692 -1.361 4.920; H 2.280 -0.760 5.175; O -1.033 -1.638 4.375; H -1.465 -2.513 4.247; H -1.598 -0.978 3.892; O -1.913 -4.141 3.619; H -1.041 -4.596 3.477; H -2.492 -4.786 4.051; O -2.596 0.160 3.093; H -2.908 -0.212 2.235; H -2.110 0.985 2.867; O -0.289 -5.448 0.276; H -1.066 -4.853 0.399; H -0.639 -6.286 -0.061; O -2.054 -3.378 0.931; H -1.228 -2.847 0.863; H -2.116 -3.624 1.883; O 1.205 -2.316 2.989; H 1.959 -1.839 3.414; H 0.406 -2.026 3.502; O -1.241 2.543 2.528; H -0.405 2.571 3.018; H -0.970 2.501 1.590; O 0.574 -5.049 2.950; H 0.937 -4.135 2.939; H 0.377 -5.259 2.012"}], "run_times": ["a search by a learned potential (OrbMol-v2, with a cheap continuum), with single points by B3LYP-D4 in C-PCM water in PySCF, 3 runs (3 to 7 atoms): 18 to 46 s each on 8 vCPUs (AMD EPYC, Intel Xeon).", "relaxation of the likeliest forms by B3LYP-D4 in C-PCM water, in PySCF, 5 runs (3 to 10 atoms): 17 to 124 s each on 4 vCPUs (AMD EPYC).", "a search by a learned potential (OrbMol-v2, with a cheap continuum), with single points and forces by B3LYP-D4 in C-PCM water in PySCF, 2 runs (8 to 10 atoms): 55 to 76 s each on 8 vCPUs (AMD EPYC).", "vibrations by B3LYP-D4 in C-PCM water, in PySCF, 3 runs (3 to 7 atoms): 5 to 59 s each on 4 vCPUs (AMD EPYC).", "def2-TZVPD single points in PySCF, in four functionals in SMD water, and in ωB97M-V also in C-PCM and a vacuum, 5 runs (1 to 7 atoms): 9 to 86 s each on 4 vCPUs (AMD EPYC, Intel Xeon).", "a search for forms with more bound waters by a learned potential (OrbMol-v2, with a cheap continuum), with single points by B3LYP-D4 in C-PCM water in PySCF, 2 runs (8 to 10 atoms): 22 to 23 s each on 8 vCPUs (AMD EPYC, Intel Xeon).", "a search of outer waters by a learned potential (OrbMol-v2, with a cheap continuum), 7 runs (37 to 43 atoms): 419 to 738 s each on 32 vCPUs (AMD EPYC).", "relaxation with outer waters by B3LYP-D4 in C-PCM water, in PySCF, 7 runs (37 to 43 atoms): 310 to 744 s each on 16 vCPUs (AMD EPYC, Intel Xeon).", "vibrations with outer waters by B3LYP-D4 in C-PCM water, in PySCF, 7 runs (37 to 43 atoms): 642 to 1,375 s each on 32 vCPUs (AMD EPYC, Intel Xeon).", "def2-TZVPD single points in PySCF, in three functionals in SMD water, 7 runs (37 to 43 atoms): 535 to 1,358 s each on 8 vCPUs (AMD EPYC, Intel Xeon).", "single point by B3LYP-D4 in C-PCM water, in PySCF (1 atoms): 11 s on 4 vCPUs (AMD EPYC)."]}